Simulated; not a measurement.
{"series": "Guests making the same hops into vacancies of amorphous W₆₄B₂₀N₁₆, in which only the guest changes", "guest": "Zr", "host": "amorphous W₆₄B₂₀N₁₆", "what": "One Zr atom on a site of W, hopping into a vacancy of that site's element beside it. A real glass needn't diffuse by vacancies, which can close up, above all when it's warm.", "method": "Plane-wave PAW DFT in our DFT code, in neutral cells at the host's own lattice, with a Gaussian smearing of 0.1 eV and no vibrational terms. r²SCAN relaxed the atoms to about 0.025 eV/Å, and ran climbing-image elastic bands to 0.06, at the one k-point (¼, ¼, ¼) and without the program's default test that a top has only one unstable direction. Its energies are single points with a search for lower electronic states, on a shifted 2×2×2 mesh, with a smooth cutoff centred on 510 eV, and are extrapolated to no smearing. PBEsol and RPBE have the same structures, scaled to the host's volume in that functional, with no relaxation or search of their own, so a very low barrier can come out negative. They start from r²SCAN's state, or for a foreign guest from V to Ni afresh, with a moment on it.", "search": "The learned potential PET-MAD-S 1.6 tried 24 random vacancies, each with up to three of its nearest like atoms. 24 stayed open at both ends of a hop with a barrier, and each took its easiest such hop. r²SCAN ran 12 of them for the host's own atom, and these are among those that it confirmed. So they aren't a fair sample of all its sites, and probably favour that atom over a guest. A guest starts from that atom's band. The potential also relaxed three bowed paths for it, and r²SCAN ran the lowest that went another way, if that was about as low. Other neighbours' hops, and the vacancy's way back round the guest, weren't tried.", "definitions": "The substitution energy is that of exchanging a host atom for the guest, with both elements as reservoirs. It and the binding count from any lower state to which the host relaxed once its atom was put back (host_settled_by_eV). A vacancy's formation energy is against its own element too. The binding is positive where the guest makes the vacancy cheaper to form. The barrier is the path's top over its start. The activation over the host's own atom is the guest's barrier, less that atom's on the same hop and less the binding. An element's reference is its crystal, relaxed in each functional: hexagonal close-packed Zr; body-centred cubic W. A rate is (kT/h) exp(−barrier/kT), with that prefactor assumed, for a guest that is already at the start. It ignores the hop back, and so is no rate of diffusion. Neighbours lie within 0.45 Å of the sum of the two covalent radii. Charges and volumes are Bader's, and are null where the program warned of unstable basins at or beside the guest, and for Be, whose charges proved erratic. Moments are Hirshfeld's, and in a host that is otherwise no magnet a small one on the cell alone may be an artefact. atoms_near lists those within 3.6 Å of the guest, by their x, y and z from it in Å. band is at the one k-point, and gives each image's distance of the guest from its start in Å, and its energy in eV. Of the other bands, an unfinished one was usually stopped as too high, so its top is no saddle, and one to no well ends under 0.05 eV below its top. band's_warnings are the program's own codes. estimated_change_at_a_relaxed_volume_eV comes from the pressures and the bulk modulus, and isn't included in any value.", "lab_check": "This sort of host hasn't been checked. In metallic glasses, changes between guests in the main method's mean activation over the host's own atom missed those in measured activation energies of diffusion by 105% of their size.", "known_errors": "Sites differ, and one guest's barriers in one host scatter by a median 60% of their mean. A missed path leaves a barrier too high. Twice as many bowed paths from another seed moved 48 barriers by a mean of 0.000 eV (0.0% of their mean size). Going from the one k-point to the mesh moved 1309 barriers of voids and vacancies by a mean of 0.05 eV (5% of their mean size), and a 3×3×3 mesh then moved 16 voids' barriers by a mean of 0.02 eV (1% of their mean size). VASP's r²SCAN, on the same structures, differed from 23 barriers by a mean of 0.005 eV (0.5% of their mean size). The test of a top's order left 13 voids' barriers unchanged, 12 of them in metallic glasses. Three more, in trial cells of nitrides, gave no comparison, as the repeat found a lower start. No larger cell was tried.", "the_host": {"cells": "3 periodic cells with no surface, chosen from four or five for a low energy and no strong Bragg peak, though so small a cell can be partly ordered or demixed. Learned potentials quenched them from the melt (NEP89, under 1 GPa, at about 10 and 200 K/ps; PET-MAD-S 1.6 at about 400 K/ps), with springs to keep hot anions from pairing. The learned PET-MAD-S 1.6 annealed each briefly and kept whichever of 630 or more local disturbances, swaps of unlike atoms among them, lowered it, and r²SCAN relaxed it to about zero stress. Such a glass can still settle further, and a deposited film can be more porous, less pure or crystalline.", "atoms_in_a_cell": {"B": 22, "N": 18, "W": 70}, "in_r²SCAN_without_spin": {"density_g_cm3": 16.06, "one_cell's_rough_bulk_modulus_GPa": 290, "states_at_the_Fermi_level_per_eV_and_atom": 0.43, "mean_Bader_charges_e": {"B": -0.95, "N": -1.54, "W": 0.7}}}, "over_the_hops": {"on_W_sites": {"substitution_energy_eV": {"count": 4, "mean": {"r²SCAN": -0.58, "PBEsol": -0.51, "RPBE": -0.53}, "r²SCAN's_range": [-1.23, 0.61], "r²SCAN's_standard_error": 0.43, "methods'_agreement_beyond_0.05_eV": {"on_each_member's_sign": {"agree": 4, "disagree": 0}, "on_each_pair's_order": {"agree": 5, "disagree": 0, "too_close_to_tell": 1}}}, "binding_to_the_vacancy_eV": {"count": 3, "mean": {"r²SCAN": 0.72, "PBEsol": 0.71, "RPBE": 0.73}, "r²SCAN's_range": [0.52, 0.98], "r²SCAN's_standard_error": 0.14, "methods'_agreement_beyond_0.05_eV": {"on_each_member's_sign": {"agree": 3, "disagree": 0}, "on_each_pair's_order": {"agree": 3, "disagree": 0}}}, "barrier_eV": {"count": 3, "mean": {"r²SCAN": 0.55, "PBEsol": 0.52, "RPBE": 0.47}, "r²SCAN's_range": [0.29, 0.94], "r²SCAN's_standard_error": 0.2, "methods'_agreement_beyond_0.05_eV": {"on_each_member's_sign": {"agree": 3, "disagree": 0}, "on_each_pair's_order": {"agree": 3, "disagree": 0}}}, "activation_over_the_host's_own_atom_eV": {"count": 3, "mean": {"r²SCAN": -1.15, "PBEsol": -1.01, "RPBE": -1.08}, "r²SCAN's_range": [-1.75, -0.34], "r²SCAN's_standard_error": 0.42, "methods'_agreement_beyond_0.05_eV": {"on_each_member's_sign": {"agree": 3, "disagree": 0}, "on_each_pair's_order": {"agree": 3, "disagree": 0}}}}}, "hops": [{"hop": 1, "cell": 2, "between_sites_of": "W", "doubts": ["Some of these results are doubtful; see the notes after them."], "barrier_eV": {"r²SCAN": 0.29, "PBEsol": 0.26, "RPBE": 0.18}, "end_over_start_eV": {"r²SCAN": 0.3, "PBEsol": 0.26, "RPBE": 0.18}, "substitution_energy_eV": {"r²SCAN": -1.21, "PBEsol": -1.1, "RPBE": -1.04}, "binding_to_the_vacancy_eV": {"r²SCAN": 0.65, "PBEsol": 0.67, "RPBE": 0.65}, "activation_over_the_host's_own_atom_eV": {"r²SCAN": -1.37, "PBEsol": -1.12, "RPBE": -1.25}, "barrier_of_the_host's_own_atom_eV": {"r²SCAN": 1.01, "PBEsol": 0.71, "RPBE": 0.78}, "vacancy's_formation_energy_with_no_guest_eV": {"r²SCAN": 1.49, "PBEsol": 1.82, "RPBE": 1.51}, "log10_of_the_hop's_rate_per_s": {"100 °C": {"r²SCAN": 9.0, "PBEsol": 9.4, "RPBE": 10.5, "spread": 1.5}, "400 °C": {"r²SCAN": 11.0, "PBEsol": 11.2, "RPBE": 11.8, "spread": 0.8}}, "host_settled_by_eV": {"r²SCAN": 0.15}, "in_r²SCAN": {"with_no_vacancy": {"distance_from_the_site_Å": 0.3, "neighbours": {"B": {"count": 2, "shortest_Å": 2.41, "mean_Å": 2.48}, "N": {"count": 2, "shortest_Å": 2.09, "mean_Å": 2.28}, "W": {"count": 14, "shortest_Å": 2.75, "mean_Å": 3.23}}, "charge_e": 1.65, "volume_Å³": 12.0, "moment_μB": 0.0}, "at_the_start": {"neighbours": {"B": {"count": 2, "shortest_Å": 2.43, "mean_Å": 2.44}, "N": {"count": 3, "shortest_Å": 2.17, "mean_Å": 2.33}, "W": {"count": 10, "shortest_Å": 2.77, "mean_Å": 3.16}}, "charge_e": 1.74, "volume_Å³": 12.4, "moment_μB": 0.0, "atoms_near": "N -0.76 -0.48 -1.98; N 2.19 -0.64 -0.36; B -0.08 2.40 -0.41; B -1.58 0.35 1.84; N 0.53 -2.44 0.28; W 1.53 -0.14 -2.30; W -1.16 -2.14 1.47; W 1.93 -1.59 1.58; W -0.38 2.39 1.75; W -0.70 1.65 -2.42; W 0.29 0.14 3.16; W -2.43 2.10 0.25; W -2.74 -1.76 -0.82; W 2.17 -2.64 -0.97"}, "at_the_top": {"neighbours": {"B": {"count": 3, "shortest_Å": 2.4, "mean_Å": 2.46}, "N": {"count": 1, "shortest_Å": 2.14, "mean_Å": 2.14}, "W": {"count": 10, "shortest_Å": 2.78, "mean_Å": 3.08}}, "charge_e": 1.65, "volume_Å³": 12.5, "moment_μB": 0.0, "atoms_near": "N 0.97 -1.67 -0.92; B -1.53 1.64 -0.84; B 1.44 1.39 -1.45; B 1.16 -0.63 2.16; W -1.81 1.62 1.35; W 0.57 -2.55 1.15; W -0.05 -1.13 -2.70; W 0.56 1.73 2.36; W 0.29 2.96 -0.16; W 2.56 -0.47 -1.52; W 2.57 1.44 0.70; W -1.14 -0.70 2.72; B -2.89 -0.48 1.27; W -2.01 0.70 -2.76; N -0.75 -3.40 -0.16; B -1.05 2.65 -2.12; N -2.21 -1.46 -2.41"}, "moving_most_across_the_top": "N, 6.3 Å from the guest", "at_the_end": {"neighbours": {"B": {"count": 3, "shortest_Å": 2.39, "mean_Å": 2.46}, "N": {"count": 1, "shortest_Å": 2.14, "mean_Å": 2.14}, "W": {"count": 10, "shortest_Å": 2.78, "mean_Å": 3.08}}, "charge_e": 1.65, "volume_Å³": 12.5, "moment_μB": 0.0}, "jump_Å": 1.68, "neighbours_left_behind": 8, "other_atoms_that_moved_over_1_Å": [], "band": [[0.0, 0.0], [0.3, 0.09], [0.8, -0.03], [1.3, 0.0], [1.6, 0.14], [1.7, 0.27], [1.7, 0.25]], "band's_warnings": ["neb_end_point"], "moved_with_spin": false, "rise_in_the_cell's_pressure_from_start_to_top_GPa": 0.53, "estimated_change_at_a_relaxed_volume_eV": {"barrier": 0.01}}, "notes_on_the_results": {"doubts": ["The motion across the top is chiefly that of other atoms, so the barrier of the hopping atom's own step may differ.", "The end lies under 0.05 eV below the top, on the band or in the single points, so the guest may fall straight back."]}}, {"hop": 2, "cell": 2, "between_sites_of": "W", "barrier_eV": {"r²SCAN": 0.41, "PBEsol": 0.4, "RPBE": 0.37}, "end_over_start_eV": {"r²SCAN": -0.26, "PBEsol": -0.26, "RPBE": -0.26}, "substitution_energy_eV": {"r²SCAN": -0.49, "PBEsol": -0.41, "RPBE": -0.45}, "binding_to_the_vacancy_eV": {"r²SCAN": 0.98, "PBEsol": 0.88, "RPBE": 1.0}, "activation_over_the_host's_own_atom_eV": {"r²SCAN": -1.75, "PBEsol": -1.5, "RPBE": -1.67}, "barrier_of_the_host's_own_atom_eV": {"r²SCAN": 1.18, "PBEsol": 1.02, "RPBE": 1.04}, "vacancy's_formation_energy_with_no_guest_eV": {"r²SCAN": 1.67, "PBEsol": 1.92, "RPBE": 1.61}, "log10_of_the_hop's_rate_per_s": {"100 °C": {"r²SCAN": 7.3, "PBEsol": 7.5, "RPBE": 7.9, "spread": 0.6}, "400 °C": {"r²SCAN": 10.0, "PBEsol": 10.1, "RPBE": 10.4, "spread": 0.4}}, "in_r²SCAN": {"with_no_vacancy": {"distance_from_the_site_Å": 0.1, "neighbours": {"B": {"count": 3, "shortest_Å": 2.47, "mean_Å": 2.55}, "N": {"count": 1, "shortest_Å": 2.12, "mean_Å": 2.12}, "W": {"count": 11, "shortest_Å": 2.7, "mean_Å": 2.96}}, "charge_e": 1.5, "volume_Å³": 11.6, "moment_μB": 0.0}, "at_the_start": {"neighbours": {"B": {"count": 4, "shortest_Å": 2.48, "mean_Å": 2.64}, "N": {"count": 1, "shortest_Å": 2.15, "mean_Å": 2.15}, "W": {"count": 10, "shortest_Å": 2.77, "mean_Å": 3.05}}, "charge_e": 1.64, "volume_Å³": 12.8, "moment_μB": 0.0, "atoms_near": "N 1.54 -0.44 -1.43; B -2.47 -0.21 -0.10; B -0.21 -2.55 0.09; B -0.74 2.58 0.16; W -1.76 1.14 1.82; B 0.28 0.86 2.67; W -1.88 -1.62 1.55; W 0.20 2.27 -1.83; W 0.28 -1.63 -2.44; W 2.89 0.54 -0.18; W 1.18 2.33 1.39; W -1.88 0.34 -2.49; W -2.01 -2.13 -1.17; W 2.25 -2.26 -0.67; W -2.78 1.94 -0.60"}, "at_the_top": {"neighbours": {"B": {"count": 3, "shortest_Å": 2.42, "mean_Å": 2.64}, "N": {"count": 1, "shortest_Å": 2.21, "mean_Å": 2.21}, "W": {"count": 11, "shortest_Å": 2.8, "mean_Å": 3.22}}, "charge_e": 1.65, "volume_Å³": 13.6, "moment_μB": 0.0, "atoms_near": "N 0.93 0.10 -2.00; B -0.76 -2.22 -0.59; B -0.26 1.44 2.00; W 2.43 1.03 -0.91; W -2.47 -1.17 0.79; W 1.75 -1.82 -1.42; W -2.25 1.58 1.04; W 0.68 2.84 0.65; B -2.89 0.28 -0.87; N 2.22 -0.03 2.38; W -0.25 -1.04 -3.11; W 2.82 -1.36 1.15; B -1.25 3.06 -0.59; W 0.86 -3.36 0.39; W -2.51 -1.68 -1.86"}, "moving_most_across_the_top": "the guest", "at_the_end": {"neighbours": {"B": {"count": 2, "shortest_Å": 2.31, "mean_Å": 2.44}, "N": {"count": 1, "shortest_Å": 2.27, "mean_Å": 2.27}, "W": {"count": 12, "shortest_Å": 2.85, "mean_Å": 3.21}}, "charge_e": 1.65, "volume_Å³": 13.5, "moment_μB": 0.0}, "jump_Å": 2.01, "neighbours_left_behind": 8, "other_atoms_that_moved_over_1_Å": [], "band": [[0.0, 0.0], [0.2, 0.1], [0.6, 0.34], [1.0, 0.46], [1.3, 0.3], [1.6, -0.04], [1.9, -0.25], [2.0, -0.29]], "moved_with_spin": false, "rise_in_the_cell's_pressure_from_start_to_top_GPa": -0.09, "estimated_change_at_a_relaxed_volume_eV": {"barrier": 0.0}}}, {"hop": 3, "cell": 3, "between_sites_of": "W", "doubts": ["Some of these results are doubtful; see the notes after them."], "barrier_eV": {"r²SCAN": 0.94, "PBEsol": 0.9, "RPBE": 0.86}, "end_over_start_eV": {"r²SCAN": 1.01, "PBEsol": 0.92, "RPBE": 0.89}, "substitution_energy_eV": {"r²SCAN": -1.23, "PBEsol": -1.07, "RPBE": -1.11}, "binding_to_the_vacancy_eV": {"r²SCAN": 0.52, "PBEsol": 0.57, "RPBE": 0.54}, "activation_over_the_host's_own_atom_eV": {"r²SCAN": -0.34, "PBEsol": -0.41, "RPBE": -0.33}, "barrier_of_the_host's_own_atom_eV": {"r²SCAN": 0.77, "PBEsol": 0.74, "RPBE": 0.65}, "vacancy's_formation_energy_with_no_guest_eV": {"r²SCAN": 1.85, "PBEsol": 2.05, "RPBE": 1.83}, "log10_of_the_hop's_rate_per_s": {"100 °C": {"r²SCAN": 0.1, "PBEsol": 0.7, "RPBE": 1.3, "spread": 1.2}, "400 °C": {"r²SCAN": 6.1, "PBEsol": 6.4, "RPBE": 6.7, "spread": 0.6}}, "in_r²SCAN": {"with_no_vacancy": {"distance_from_the_site_Å": 0.2, "neighbours": {"B": {"count": 1, "shortest_Å": 2.55, "mean_Å": 2.55}, "N": {"count": 2, "shortest_Å": 2.17, "mean_Å": 2.18}, "W": {"count": 12, "shortest_Å": 2.82, "mean_Å": 3.08}}, "charge_e": 1.62, "volume_Å³": 12.2, "moment_μB": 0.0}, "at_the_start": {"neighbours": {"B": {"count": 1, "shortest_Å": 2.57, "mean_Å": 2.57}, "N": {"count": 2, "shortest_Å": 2.19, "mean_Å": 2.23}, "W": {"count": 12, "shortest_Å": 2.77, "mean_Å": 3.15}}, "charge_e": 1.65, "volume_Å³": 13.1, "moment_μB": 0.0, "atoms_near": "N -0.84 1.92 -0.65; N 1.65 0.85 -1.30; B 1.27 -1.97 -1.07; W -0.25 -2.72 0.46; W 0.79 -0.44 -2.77; W 2.15 -1.70 1.10; W 0.74 2.58 1.37; W 2.85 0.93 0.54; W -2.28 0.88 -1.83; W -2.00 2.23 0.93; W 0.33 2.12 -2.31; W -0.22 -1.55 2.86; W -2.65 -1.87 -0.56; W -0.41 1.04 3.23"}, "at_the_top": {"neighbours": {"N": {"count": 1, "shortest_Å": 2.21, "mean_Å": 2.21}, "W": {"count": 13, "shortest_Å": 2.67, "mean_Å": 3.2}}, "charge_e": 1.47, "volume_Å³": 14.0, "moment_μB": 0.0, "atoms_near": "N -0.07 1.93 -1.08; W 0.48 -2.61 -0.22; W -1.47 2.34 0.38; W 0.51 -1.52 2.40; W -1.49 0.84 -2.37; W 0.22 1.13 2.74; W -2.03 -1.89 -1.15; W 1.27 2.64 0.71; N 2.28 0.84 -1.88; W 2.82 -1.68 0.55; B 2.06 -2.05 -1.70; W 1.35 -0.51 -3.15; W -3.44 0.49 -0.23; W 3.43 0.96 -0.10"}, "moving_most_across_the_top": "the guest", "at_the_end": {"neighbours": {"N": {"count": 1, "shortest_Å": 2.3, "mean_Å": 2.3}, "W": {"count": 13, "shortest_Å": 2.66, "mean_Å": 3.18}}, "charge_e": 1.38, "volume_Å³": 14.0, "moment_μB": 0.0}, "jump_Å": 1.39, "neighbours_left_behind": 5, "other_atoms_that_moved_over_1_Å": [], "band": [[0.0, 0.0], [0.0, 0.02], [0.0, 0.04], [0.2, 0.21], [0.5, 0.71], [0.9, 0.94], [1.2, 0.88], [1.4, 0.85]], "moved_with_spin": false, "rise_in_the_cell's_pressure_from_start_to_top_GPa": 0.05, "estimated_change_at_a_relaxed_volume_eV": {"barrier": 0.0}}, "notes_on_the_results": {"doubts": ["The end lies under 0.05 eV below the top, on the band or in the single points, so the guest may fall straight back.", "At the end, the guest lies over 1 Å from its place in the hop of the host's own atom."]}}, {"hop": 4, "cell": 3, "between_sites_of": "W", "no_barrier": "From both sites the guest relaxed to within 1 Å of one place, so it makes no hop between them.", "no_binding": "The guest's places with and without the vacancy are 1.2 Å apart, so the difference between two sites might count as binding.", "substitution_energy_eV": {"r²SCAN": 0.61, "PBEsol": 0.54, "RPBE": 0.47}, "barrier_of_the_host's_own_atom_eV": {"r²SCAN": 0.58, "PBEsol": 0.49, "RPBE": 0.55}, "vacancy's_formation_energy_with_no_guest_eV": {"r²SCAN": 2.36, "PBEsol": 2.52, "RPBE": 2.25}, "in_r²SCAN": {"with_no_vacancy": {"distance_from_the_site_Å": 0.4, "neighbours": {"B": {"count": 4, "shortest_Å": 2.25, "mean_Å": 2.35}, "W": {"count": 12, "shortest_Å": 2.73, "mean_Å": 3.18}}, "charge_e": 1.5, "volume_Å³": 12.1, "moment_μB": 0.0}, "at_the_start": {"neighbours": {"B": {"count": 4, "shortest_Å": 2.25, "mean_Å": 2.5}, "W": {"count": 12, "shortest_Å": 2.7, "mean_Å": 3.32}}, "charge_e": 1.5, "volume_Å³": 13.4, "moment_μB": 0.0, "atoms_near": "B -2.02 -0.98 -0.08; B 0.89 2.34 0.08; B 0.15 0.11 2.59; B 1.95 -0.56 1.69; W 0.75 -1.75 -1.92; W 2.66 0.64 -0.55; W -0.94 2.21 1.44; B 0.11 -2.93 1.11; W 1.91 1.79 1.90; W -3.09 0.98 -0.32; W -1.59 -1.80 2.24; W 2.39 -2.43 0.35; N -2.75 1.31 1.66; W -0.71 3.28 -1.05; W -1.62 -3.18 -0.22"}}}], "run_times": ["r²SCAN relaxations and elastic bands in our DFT code, for a hop into a vacancy, 4 runs (109 atoms): 33 to 39 s each on one H200.", "searches for lower electronic states, and single points in r²SCAN, PBEsol and RPBE, in our DFT code, 7 runs (109 to 110 atoms): 34 to 102 s each on one H200.", "a search for paths on the learned potential PET-MAD-S 1.6, 4 runs (109 atoms): 46 to 561 s each on 4 vCPUs (AMD EPYC).", "r²SCAN relaxations and elastic bands in our DFT code, for a hop into a vacancy, 4 runs (109 atoms): 18 to 46 s each on one H100.", "searches for lower electronic states, and single points in r²SCAN, PBEsol and RPBE, in our DFT code, 9 runs (109 to 110 atoms): 30 to 91 s each on one H100.", "r²SCAN relaxations in our DFT code, of a guest on the host's site, 4 runs (110 atoms): 161 to 220 s each on 8 vCPUs (AMD EPYC 9755).", "r²SCAN relaxation of an element's crystal in our DFT code, 2 runs (1 to 2 atoms): 9 to 12 s each on 8 vCPUs (AMD EPYC).", "PBEsol relaxation of an element's crystal in our DFT code, 2 runs (1 to 2 atoms): 7 to 8 s each on 8 vCPUs (AMD EPYC).", "RPBE relaxation of an element's crystal in our DFT code, 2 runs (1 to 2 atoms): 8 to 9 s each on 8 vCPUs (AMD EPYC)."]}